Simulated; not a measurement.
{"formula": "Ca2InSn", "space_group": "P4/mmm", "property": "orbital make-up of the electronic states", "method": {"name": "r²SCAN, with Löwdin's projections of the states", "program": "our DFT code", "known_error": "In our tests on 61 crystals, our DFT code and VASP agreed within 0.05 eV on a centre and 1 point on a share nine times in ten, but another choice of orbitals often changes a share by 10 to 60% of itself, and typically moves a centre by 0.1 eV, or by 0.3 for an early metal's d and 0.7 for a metal's p."}, "notes": ["Our DFT code projects the states on free atoms' orbitals, made orthogonal by Löwdin's method, and our own script averages over energy, so counts and shares are approximate.", "A shell's centre is the mean energy of the middle 80% of its filled states, over all its element's atoms, and its marks are the means around their 10% and 90% points. Its count includes its share of the bonds, so a formally empty shell has one too.", "Energies are from the Fermi level, and states are counted down to −17 eV. A shell may have gaps between its marks, so its centre is a mean and needn't be a level. Weight in a distant band can pull a mark far out, and the centre too.", "Densities of states are of both spins, and are converged to about 5%, except beside narrow peaks and in dips. Those at the Fermi level are averaged over about 0.1 eV, so beside a steep edge they take in its tail.", "The rest of the states lies in shells that aren't named, such as most elements' outer s, or in no orbital, as between the atoms. Most metals' empty p shells aren't projected on, so their neighbours' counts and shares take in part of that weight.", "The empty d shell of Ca is projected on for the shares, and not for the counts.", "The d shell of Ca is wide enough to take in part of the neighbours' states, so its weight at the Fermi level can be too high.", "These states are calculated without spin–orbit coupling, which would split In 5p and Sn 5p."], "structure": {"cell": {"a": 3.884, "c": 7.514}, "sites": [["Ca", "2g", 0, 0, 0.2532], ["In", "1c", 0.5, 0.5, 0], ["Sn", "1d", 0.5, 0.5, 0.5]], "relaxed_in": "r²SCAN", "starting_structure": "a calculated one from the Alexandria database"}, "values": {"filled_shells": {"In 5s": {"electrons_per_atom": 1.6, "centre_eV": -5.34, "lower_mark_eV": -6.7, "upper_mark_eV": -2.4}, "In 5p": {"electrons_per_atom": 2.6, "centre_eV": -1.74, "lower_mark_eV": -4.6, "upper_mark_eV": -0.4}, "Sn 5s": {"electrons_per_atom": 1.7, "centre_eV": -7.34, "lower_mark_eV": -8.4, "upper_mark_eV": -4.0}, "Sn 5p": {"electrons_per_atom": 3.6, "centre_eV": -2.05, "lower_mark_eV": -4.0, "upper_mark_eV": -0.6}}, "states_at_the_fermi_level_per_eV_per_atom": 0.45, "mean_states_per_eV_per_atom_in_ranges_from_the_fermi_level": {"−1.5 to 0 eV": 0.46, "−0.3 to 0 eV": 0.42, "0 to 0.3 eV": 0.47, "0 to 1.5 eV": 0.59}, "shares_at_the_fermi_level_percent": {"Ca 3d": 31, "In 5p": 30, "Sn 5p": 26, "In 5s": 4, "Sn 5s": 3, "the rest": 6}, "states_at_the_fermi_level_per_eV_per_atom_of_its_element": {"Ca 3d": 0.28, "In 5s": 0.075, "In 5p": 0.55, "Sn 5s": 0.055, "Sn 5p": 0.47}}, "ground_state": {"method": "r²SCAN", "program": "our DFT code", "energy_above_hull_meV_per_atom": 82, "magnetic_order": "none"}, "notes_on_the_results": {"notes": ["Within 1.5 eV of the Fermi level the density of states, per eV and atom and averaged over about 0.1 eV, is highest (0.86) at +1.25 eV. Within 1.5 eV of the Fermi level it is lowest (0.36) at −0.60 eV.", "The remaining notes are on the crystal's structure and ground state.", "Another structure of this formula, one from Alexandria in space group P2_1/m, lies 64 meV per atom below the crystal."]}, "run_times": {"this_property": ["Our DFT code, r²SCAN single point with density of states, 2 runs (4 atoms, 405 k-points, 2,601-point k-mesh for the density of states): 13 s each on 4 vCPUs (AMD EPYC).", "Of these, the runs added for the analysis of the shells (methods run: r²SCAN) used 52 vCPU-seconds.", "Of these, the runs added for the analysis of the Fermi level (methods run: r²SCAN) used 52 vCPU-seconds.", "A calculation may also rest on runs that weren't added for it."]}}